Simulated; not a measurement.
{"formula": "Ti3ZnN", "space_group": "Pm-3m", "property": "dilute substitutional solute", "of": {"solute": "Cu"}, "method": {"name": "r²SCAN supercell, relaxed in a fixed cell and corrected for its strain", "program": "dft", "known_error": "In pure non-magnetic metals, plain r²SCAN missed 22 measured heats of solution by 0.13 eV on average and up to 0.5, 32 changes of volume by 0.6 Å³ and up to 3.8, with transition metals' the worst, and 18 bindings with a vacancy by 0.07 eV and up to 0.2, and all three heats at saturation were 0.3 to 0.7 eV too high; no compound was checked."}, "notes": ["One atom of Cu took the place of one of Zn or Ti or N in a supercell of 60 atoms that repeats every 10.0 Å, and the atoms were relaxed in the fixed cell. Each of three unlike sites was calculated.", "Only the kinds of vacancy beside the solute were calculated, and the host's commonest may be another."], "values": {"replaces": "Zn", "heat_of_solution_from_its_element_eV": -0.1, "chemical_potential_of_the_replaced_atom_for_that_heat_from_its_element_eV": -0.54, "heat_of_solution_at_saturation_eV": 0.23, "change_of_volume_Å3_per_solute_atom": -1.3, "strongest_binding_with_a_neighbouring_vacancy_that_is_not_rare_at_that_chemical_potential_eV": -0.06, "that_vacancy_is_of": "Ti"}, "structure": {"cell": {"a": 4.086}, "sites": [["Ti", "3c", 0, 0.5, 0.5], ["Zn", "1a", 0, 0, 0], ["N", "1b", 0.5, 0.5, 0.5]], "relaxed_in": "r²SCAN", "starting_structure": "a calculated one from the Alexandria database"}, "ground_state": {"method": "r²SCAN", "program": "dft", "energy_above_hull_meV_per_atom": 23, "magnetic_order": "none"}, "notes_on_the_results": {"notes": ["Its heat of solution on Zn is −0.10 eV, counted from fcc Cu (space group Fm-3m), so dissolving it gives off heat. That is for the growth of the host that favours the solute most, with a chemical potential, counted from the element at 0 K, of −0.54 eV for Zn, in equilibrium with elemental Ti and solid Ti₂N from the Materials Project. The heat would be 1.70 eV on Ti and 4.20 eV on N, in the growth that favours each. So those differences needn't be site preferences. The Cu prefers the site of Zn to that of Ti by 1.97 eV where the host is grown poorest in Zn, the site of Zn to that of Ti by 1.64 eV where it is poorest in Ti, and the site of Zn to that of Ti by 1.96 eV where it is poorest in N. At saturation the heat on Zn is 0.23 eV, with chemical potentials, counted from the elements at 0 K, of −0.17 eV for Cu and −0.37 eV for Zn, in equilibrium with solid Ti₃CuN from Alexandria. That heat depends on how stable solid Ti₃CuN really is, for which only a predicted structure was used. The higher the heat at saturation, the less dissolves.", "With the Cu on Zn, relaxing moves the nearest atoms: 12 Ti by 0.01 Å inwards. The Cu stays on the site, and as nearest neighbours has 12 Ti at 2.88 Å. By the cell's stress and the host's bulk modulus, each atom of Cu would shrink the crystal by 1.3 Å³, or 10% of a mean atom's volume. The Cu has next to no moment.", "On Ti the Cu would change the volume by −3.1 Å³, and has 2 N at 1.96 Å. On N it would change the volume by +21.7 Å³, and has 6 Ti at 2.22 Å.", "Its binding energy with a vacancy of Ti at 2.89 Å is −0.06 eV, so they repel. There the Cu, which is on Zn, moves 0.16 Å away from the empty site. With other neighbours it is −0.05 eV for Zn at 4.09 Å. Each is counted from the solute and the vacancy in cells of their own, with every cell corrected for its strain. A lone vacancy takes 1.97 eV on Ti and 2.82 eV on Zn, in the growth for which the heat of solution is given. A kind that takes over 0.3 eV more than the cheapest is rare, and its binding doesn't count. The binding of −0.06 eV is counted from cells with net moments of 2.2 μB for the pair, 0.0 for the lone vacancy and 0.0 for the lone Cu, which the real crystal may lack.", "No site between the atoms was calculated. Each cell was relaxed again after the Cu, or a lone vacancy's neighbour, had been pushed 0.3 Å off its place, so that no symmetry could hold it. That gained no more than 0.02 eV. A lower form may still have been missed. Zero-point motion and the entropy of vibrations are left out.", "The remaining notes are on the crystal's structure and ground state.", "The crystal lies 23 meV per atom above another structure of this formula, one from the Materials Project in space group Cmcm."]}, "run_times": {"this_property": ["Choice of a supercell: 3 s on 16 vCPUs (AMD EPYC).", "r²SCAN single point, 3 runs (5 atoms, 2,304 k-points): 27 to 29 s each on 4 vCPUs (Intel Xeon), summing to 83 s.", "r²SCAN single point, 16 runs: from 78 s (60 atoms, 3×3×3 k-mesh, spin-polarised) to 35 min (59 atoms, 192 k-points, spin-polarised) on 16 vCPUs (Intel Xeon), summing to 1.9 h.", "r²SCAN relaxation in a fixed cell, 22 runs (3×3×3 k-mesh): from 34 s (60 atoms, 3 steps) to 5.8 min (59 atoms, spin-polarised, 5 steps) on 16 vCPUs (Intel Xeon), summing to 44 min.", "Together these used 42 vCPU-hours.", "Its runs, timed or not, include those on the perfect crystal, but not any shared ones behind its elements' energies and its competing phases."]}}